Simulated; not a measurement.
{"formula": "MoO2", "space_group": "R3m", "property": "phonon spectrum", "method": {"name": "harmonic phonons by finite displacements in r²SCAN+U+rVV10", "program": "The DFT code for the forces and phonopy 4.13 for the interpolation, with our own scripts for the force constants and sums", "known_error": "In our tests of r²SCAN on insulators without moments, the highest optical frequency at Γ, without any longitudinal shift, was typically 1.3% from the measured one (91 crystals) and the entropy at 298 K 1.2% (62), with nine in ten within about 6 and 4%, but one soft polar mode was 30% too low."}, "notes": ["The force constants are from frozen waves at 8 distinct wavevectors, on a superlattice that is at least 11 Å across.", "The LO–TO splitting is from Born charges and ε∞ found by perturbation theory with r²SCAN+U.", "The optical frequencies at Γ are without the shift of the longitudinal modes.", "The sums over the modes are given whether or not the crystal survives to each temperature, and leave out anharmonicity and thermal expansion.", "An instability between the calculated wavevectors could be missed, as could a weak one to a uniform strain.", "The Debye temperature is that of a Debye spectrum with the same mean frequency, and can lie far from the usual one, which rests on the sound waves.", "The dispersion's lines are in the reciprocal axes of the conventional cell, and run from Γ up to the wave that doubles the primitive cell. A point with * is interpolated, which is least sure for the lowest branches, and can make a real mode imaginary. At ζ = 0 the longitudinal modes have their shift for that direction.", "Wavevectors q are in the reciprocal axes of the conventional cell.", "The remaining notes are on the crystal's structure and ground state.", "In our tests on oxides, the gap in r²SCAN with a U missed measured ones by 0.5 eV on average, and was about as often too wide as too narrow."], "caution": "Some of these results are doubtful; see the notes after them.", "values": {"has_imaginary_modes": false, "highest_frequency_cm-1": 762, "optical_frequencies_at_gamma_cm-1": [479, 479, 516, 516, 735, 736], "highest_longitudinal_frequency_at_gamma_cm-1": 755, "frequencies_at_zone_boundary_cm-1": {"q = (0, 0, 3/2)": [33, 33, 67, 475, 475, 519, 519, 726, 762], "q = (1/2, 0, 1/2)": [216, 245, 392, 470, 476, 509, 543, 607, 693], "q = (0, 1/2, 1)": [222, 247, 390, 464, 482, 513, 540, 614, 687]}, "dispersion_cm-1": {"(ζ, 0, 0)": {"ζ = 0": [0, 0, 0, 479, 479, 516, 556, 735, 736], "ζ = 3/8*": [187, 220, 361, 470, 489, 511, 538, 624, 697], "ζ = 3/4": [114, 163, 279, 473, 504, 507, 539, 681, 699], "ζ = 9/8*": [67, 91, 156, 474, 492, 517, 541, 709, 735], "ζ = 3/2": [222, 247, 390, 464, 482, 513, 540, 614, 687]}, "(ζ, ζ, 0)": {"ζ = 0": [0, 0, 0, 479, 479, 516, 556, 735, 736], "ζ = 1/6*": [138, 191, 307, 474, 507, 511, 528, 652, 701], "ζ = 1/4": [208, 288, 379, 484, 494, 508, 521, 588, 682], "ζ = 1/3*": [228, 361, 380, 479, 495, 509, 517, 558, 668], "ζ = 1/2": [222, 247, 390, 464, 482, 513, 540, 614, 687]}, "(0, 0, ζ)": {"ζ = 0": [0, 0, 0, 479, 479, 516, 516, 735, 755], "ζ = 3/8*": [13, 13, 26, 479, 479, 516, 516, 733, 756], "ζ = 3/4*": [23, 23, 47, 477, 477, 517, 517, 730, 759], "ζ = 9/8*": [30, 30, 62, 476, 476, 518, 518, 727, 761], "ζ = 3/2": [33, 33, 67, 475, 475, 519, 519, 726, 762]}}, "density_of_states": {"bin_width_cm-1": 40, "percent_of_modes": [0, 2, 2, 3, 5, 7, 4, 2, 3, 5, 0, 9, 25, 10, 2, 4, 4, 10, 1, 0]}, "mean_frequency_cm-1": 450, "mean_frequency_by_element_cm-1": {"Mo": 304, "O": 523}, "debye_temperature_of_the_mean_frequency_K": 863, "widest_gap_cm-1": 73, "branch_groups": [{"branches": 3, "range_cm-1": [0, 392], "kinetic_energy_percent": {"Mo": 80, "O": 20}}, {"branches": 6, "range_cm-1": [465, 762], "kinetic_energy_percent": {"O": 90}}], "zero_point_energy_meV_per_atom": 83.7, "vibrational_free_energy_meV_per_atom": {"50 K": 84, "100 K": 83, "200 K": 78, "298 K": 67, "600 K": 2, "1000 K": -137}, "vibrational_entropy_J_per_K_mol_atoms": {"50 K": 0.6, "100 K": 2.3, "200 K": 7.5, "298 K": 13.3, "600 K": 27.3, "1000 K": 39.2}, "isochoric_heat_capacity_J_per_K_mol_atoms": {"50 K": 1.3, "100 K": 4.2, "200 K": 11.7, "298 K": 16.8, "600 K": 22.4, "1000 K": 24.0}, "isochoric_specific_heat_at_298_K_J_per_g_K": 0.394, "mean_on_site_force_constant_N_per_m": {"Mo": 665, "O": 274}, "rms_displacement_along_one_axis_at_298_K_Å": {"Mo": 0.056, "O": 0.07}, "rms_displacement_along_one_axis_at_0_K_Å": {"Mo": 0.029, "O": 0.049}, "rms_displacement_by_axis_at_298_K_Å": {"Mo": {"c": 0.072, "perpendicular to c": 0.045}, "O": {"c": 0.076, "perpendicular to c": 0.067}}}, "measured": ["Measured on MoO2 (P21/c): heat capacity 55.98 J/(mol K) (298 K).", "Measured on MoO2 (P21/c): heat capacity 56 J/(mol K) (298 K).", "Measured on MoO2 (monoclinic, P21/c): highest zone-centre phonon 740 cm⁻¹ (film, Raman spectroscopy).", "Measured on MoO2 (P21/c): standard entropy 46.29 J/(mol K) (298.15 K, evaluated compilation).", "Measured on MoO2 (P21/c): standard entropy 46.3 J/(mol K) (298 K)."], "structure": {"cell": {"a": 2.807, "c": 14.768}, "sites": [["Mo", "3a", 0, 0, 0], ["O", "3a", 0, 0, 0.2512], ["O", "3a", 0, 0, 0.4155]], "relaxed_in": "r²SCAN+U+rVV10 (U = 2.7 eV on Mo)", "starting_structure": "a calculated one from the Open Quantum Materials Database"}, "ground_state": {"method": "r²SCAN+U+rVV10", "program": "dft", "energy_above_hull_meV_per_atom": 299, "magnetic_order": "none"}, "notes_on_the_results": {"notes": ["The zone's boundary is listed only where a wave doubles the cell. The softest mode there has 76% of its kinetic energy on Mo and 24% on O, and moves the atoms mostly perpendicular to c.", "The displacements are rough, since they rest on long waves that slide layers, chains or molecules past one another.", "The remaining notes are on the crystal's structure and ground state.", "The crystal lies 299 meV per atom above another structure of this formula, one from the Materials Project in space group P4_2/mnm."]}, "run_times": {"this_property": ["r²SCAN+U+rVV10 single point, 7 runs (3 atoms, 2,048 k-points): 13 to 27 s each on 4 vCPUs (AMD EPYC), summing to 2.5 min.", "r²SCAN+U+rVV10 single point, 37 runs: from 9 s (6 atoms, 1,024 k-points) to 24 s (12 atoms, 512 k-points) on 16 vCPUs (AMD EPYC), summing to 10 min.", "r²SCAN+U DFPT permittivity and Born charges with their ground state (3 atoms, 500 k-points, further k-points of its own for the field's response): 13 s on 4 vCPUs (AMD EPYC).", "phonopy, phonon spectrum and thermal properties from given force constants (3 atoms): 2 s on 4 vCPUs (AMD EPYC).", "phonopy, phonon density of states from given force constants (3 atoms): 2 s on 4 vCPUs (AMD EPYC).", "phonopy, phonon dispersion from given force constants (3 atoms): 1 s on 4 vCPUs (AMD EPYC).", "Together these used 2.9 vCPU-hours."]}}